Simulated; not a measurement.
{"property": "migration barrier, by several methods", "host": "LaAlO3", "host_structure": "rhombohedral", "defect": "interstitial Cl", "charge": -1, "unpaired_electrons": 0, "definition": "The highest point of the lowest path that was found on which the guest can travel without end in at least one direction, counted from the defect's lowest form (a form is a relaxed local minimum), at a fixed charge and spin. As for diffusion in equilibrium, the path needn't pass through that form, though a guest that starts there has to get out of it first. The guest may take a host atom's site while that atom stays beside it (within 3.3 Å for the lowest form, unless the path has a lower one, and about 4.7 Å on the way, or 0.3 Å more in the larger cell). It leaves out the energy to form the defect, and any trapping at others. That path is r²SCAN's, for travel in all three dimensions. A rough first look in r²SCAN tried the charges +1 and −1. This one was taken as the lowest of those over part of the gap. It needn't be the stable one at a given Fermi level.", "in_every_method": "The structures are r²SCAN's, in fixed supercells on the host's r²SCAN lattice, and the other methods' values are at those. A method shares the doubts of those that it builds on. There is no zero-point, thermal or spin–orbit term, and the two functionals have no added dispersion term. The values are for supercells with no spin polarisation, and a state with opposite moments on two parts of the defect can be lower. A charged cell has a uniform background, and no correction, which would nearly cancel in a barrier.", "check_against_measurements": "The only measured barriers of interstitials in oxides were of H, Li and He in TiO₂, SnO₂ and In₂O₃. The methods agreed far better with each other than with those. The search can miss a lower form or path, which no later method would mend, and a measured barrier can include trapping or be along a harder direction.", "methods": [{"method": "r²SCAN", "program": "dft", "how": "Plane-wave PAW DFT, on the host's r²SCAN lattice, with the supercell fixed and all atoms free. Forms were relaxed from many starts and joined by climbing-image elastic bands, in r²SCAN at 420 eV, in 80 sites with one mean-value k-point. The search then went on from its low forms and hops in 270 sites with the Γ point. In all it took 159 relaxations and 141 bands in r²SCAN. r²SCAN's barrier is from single points on the deciding structures, at 520 eV with one mean-value k-point. Those runs were made earlier, and aren't among the times below.", "known_error": "It missed 5 measured barriers in oxides by 0.42 eV on average (at worst 1.16 too low).", "doubts": ["Some of these results are doubtful; see the notes after them."], "barrier_eV": 1.05, "notes_on_the_results": {"doubts": ["The lowest form's or the saddle's largest moves, in the smaller cell and then in HSE06, add up to over 0.8 Å, so HSE06's value is less sure. That was in the earlier runs, in which HSE06 also relaxed the structures."]}}, {"method": "HSE06", "program": "dft", "how": "r²SCAN's value, plus the change from r²SCAN to HSE06 in self-consistent single points, in 80 sites at 520 eV with one mean-value k-point.", "known_error": "It missed 5 measured barriers in oxides by 0.44 eV on average (at worst 1.17 too low).", "barrier_eV": 0.97}, {"method": "RPA+ on r²SCAN's orbitals", "program": "dft", "how": "r²SCAN's value, plus the change from r²SCAN to exact exchange with random-phase correlation and a local short-range correction, evaluated once on r²SCAN's orbitals. That is for the whole cell of 80 sites at 500 eV, without the cores' correlation, at the one k-point (½, ½, 0).", "known_error": "It missed 5 measured barriers in oxides by 0.47 eV on average (at worst 1.16 too low). Another k-point moved its change by up to 0.24 eV in a test with a small gap, and by 0.03 or less in four others.", "barrier_eV": 1.04, "each_run_with_its_scf": ["12.5 minutes on 32 vCPUs, with 20 GiB", "13.1 minutes on 32 vCPUs, with 19 GiB"]}, {"method": "RPA+ on HSE06's orbitals", "program": "dft", "how": "HSE06's value, plus the change from HSE06 to exact exchange with random-phase correlation and a local short-range correction, evaluated once on HSE06's orbitals. That is for the whole cell of 80 sites at 500 eV, without the cores' correlation, at the one k-point (½, ½, 0).", "known_error": "It missed 5 measured barriers in oxides by 0.47 eV on average (at worst 1.16 too low). Other k-points moved its change by up to 0.05 eV in five hops in Si and Ge.", "barrier_eV": 1.04, "each_run_with_its_scf": ["14.0 minutes on 32 vCPUs, with 28 GiB", "15.5 minutes on 32 vCPUs, with 28 GiB"]}, {"method": "CCSD(T) embedded in RPA+", "program": "dft", "how": "The value in RPA+ on HSE06's orbitals, plus the change when coupled cluster with singles, doubles and perturbative triples replaces it for a region around the defect, in the same cell and at the same k-point. It keeps about 8 to 11 virtual natural orbitals for each occupied one, with an MP2 correction for more. The rest of the crystal stays in RPA+.", "known_error": "It missed 5 measured barriers in oxides by 0.46 eV on average (at worst 1.13 too low). A larger region or more virtual orbitals moved it by up to 0.03 eV in five simple closed-shell hops.", "why_null": "It wasn't run, since a region of whole shells, with all the nearest neighbours of the atoms that change, would have over about 48 occupied orbitals, the limit that was set for these machines' memory.", "barrier_eV": null}], "structures": {"about": "r²SCAN's places in the smaller cell, in Å, of the atoms near the change, at the minimum and then at the saddle, where like atoms are paired by nearness. The saddle needn't lie beside the minimum, so the arrows needn't show a single hop, and an atom's periodic image may be nearer to the guest than the place that is shown.", "unit_cell_ang": [[5.368, 0.0, 0.0], [-2.684, 4.649, 0.0], [0.0, 0.0, 13.11]], "supercell_ang": [[5.368, 3.099, 8.74], [-5.368, 3.099, 8.74], [0.0, -6.198, 8.74]], "atoms": ["Cl 0.00 0.00 0.00 → -0.21 -1.34 -1.00", "O -2.87 0.66 -2.76 → -2.81 1.56 -1.98", "O -1.41 -1.01 -1.92 → -1.90 -0.63 -2.46", "O -2.87 2.39 -1.53 → -1.43 2.36 -0.02", "O -1.14 2.31 0.09 → 0.01 0.47 0.46", "Al -1.41 -2.37 -3.15 → -1.40 -2.38 -3.19", "Al -1.39 3.78 1.16 → -1.42 3.79 1.15", "Al -3.99 2.20 -3.11 → -4.05 2.26 -3.15", "Al -1.77 0.92 -1.29 → -1.41 0.72 -1.00", "Al 1.45 -0.95 1.34 → 1.27 -0.83 1.19", "La -4.21 2.29 0.19 → -4.04 2.28 0.07", "La -4.16 -0.96 -2.08 → -4.10 -0.83 -2.09", "La -1.38 0.69 -4.39 → -1.40 0.68 -4.27", "La -1.35 3.90 -2.09 → -1.43 3.78 -2.07", "La 1.32 2.41 0.11 → 1.29 2.28 0.08", "La -1.46 0.77 2.31 → -1.38 0.70 2.27", "O -4.41 3.98 -2.20 → -4.11 3.75 -2.01", "O -4.26 0.83 -4.59 → -4.01 0.73 -4.33", "O 1.26 0.59 2.41 → 1.31 0.59 2.44", "O -2.69 -1.60 -4.33 → -2.65 -1.70 -4.44", "La -1.44 -2.45 0.06 → -1.76 -2.66 0.41", "La 1.31 -0.91 -2.24 → 1.70 -0.67 -2.41", "O -0.11 -3.11 -2.00 → -0.10 -3.50 -2.25", "O -0.14 2.90 2.28 → -0.11 2.98 2.32", "O 1.45 -2.37 0.09 → 1.60 -2.52 0.25", "O -2.69 4.64 0.05 → -2.68 4.57 0.01", "O 0.02 4.69 0.22 → -0.01 4.60 0.19", "O -2.68 3.08 -4.18 → -2.68 3.07 -4.16", "O -2.80 2.98 2.19 → -2.80 3.00 2.16", "O -5.48 1.43 -2.18 → -5.46 1.45 -2.19", "O -2.81 -3.27 -2.20 → -2.78 -3.20 -2.14", "O -0.28 1.48 -2.32 → -0.07 1.41 -2.18", "O -2.78 0.11 0.10 → -2.67 -0.09 0.18", "O 2.75 -0.06 0.31 → 2.67 -0.04 0.14", "O -0.01 -1.58 -4.21 → 0.05 -1.58 -4.16", "O -0.07 -1.71 2.16 → -0.14 -1.69 2.15", "Al 1.27 -3.92 -1.00 → 1.28 -3.93 -1.00", "Al -4.10 -0.85 -5.38 → -4.05 -0.90 -5.37"]}, "run_times": ["r²SCAN single point, in the DFT code, 2 runs (81 atoms): 10 s each on 16 vCPUs (AMD EPYC).", "HSE06 single point, in the DFT code, 2 runs (81 atoms): 40 to 42 s each on 16 vCPUs (AMD EPYC).", "RPA+ single point on r²SCAN's orbitals, in the DFT code, 2 runs (81 atoms): 751 to 790 s each on 32 vCPUs (AMD EPYC).", "RPA+ single point on HSE06's orbitals, in the DFT code, 2 runs (81 atoms): 840 to 930 s each on 32 vCPUs (AMD EPYC)."]}